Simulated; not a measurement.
{"formula": "Cd7ZnTe8", "space_group": "F-43m", "property": "point defect", "of": {"defect": "Li on Zn's site"}, "method": {"name": "HSE06 supercell at one k-point, with the atoms held where r²SCAN+rVV10 left them after a search in PBEsol, and corrected for its size", "program": "VASP 6.6.1, with our DFT code for the band gap and the permittivities, and pydefect 0.10.1 for the correction", "known_error": "Only two deep acceptors' levels were checked, which were 0.06 and 0.13 eV deeper than measured."}, "notes": ["Charges from +1 to −1 were calculated, in a supercell of 64 atoms whose images lie 12.9 Å apart. There, at one mean-value k-point, away from Γ, VASP relaxed seven defect structures with PBEsol, and then, with r²SCAN+rVV10, the best at each charge that the defect held. A relaxation stops, often at its first step in the second functional, once it is predicted to gain under 4 meV more in the first or 8 meV in the second, and that gain is counted. One that runs out of steps may have up to 50 meV left. The size correction (after Kumagai and Oba) uses a static permittivity of 10.5.", "Only the nearest neighbours are listed, so longer bonds may be left out.", "A shallow level's depth isn't the hybrid's own, since the model takes its mass and permittivity from the study in r²SCAN.", "The remaining notes are on the crystal's structure and ground state.", "Without spin–orbit coupling, a narrow gap in r²SCAN+rVV10 of a compound of Sb, Te, Hg or Tl can be too wide as well as too narrow.", "With spin–orbit coupling a gap in r²SCAN+rVV10 is usually too narrow, so it needn't be nearer the real one than the gap without."], "caution": "Some of these results are doubtful; see the notes after them.", "values": {"host_band_gap_eV": 1.61, "stable_charges": [0, -1], "transition_levels": [{"charges": "0/-1", "above_valence_band_eV": 0.08, "below_conduction_band_eV": 1.53, "kind": "shallow acceptor"}]}, "structure": {"cell": {"a": 12.924}, "sites": [["Cd", "4a", 0, 0, 0], ["Cd", "24g", 0.0015, 0.25, 0.25], ["Zn", "4b", 0.5, 0.5, 0.5], ["Te", "16e", 0.3804, 0.3804, 0.3804], ["Te", "16e", 0.8749, 0.8749, 0.8749]], "relaxed_in": "r²SCAN+rVV10", "starting_structure": "an ordered model of a disordered alloy, made by putting other elements into a structure from the Materials Project or the Crystallography Open Database and relaxing it with the learned potential PET-OMat"}, "ground_state": {"method": "r²SCAN+rVV10", "program": "our DFT code", "energy_above_hull_meV_per_atom": 7, "magnetic_order": "none"}, "notes_on_the_results": {"notes": ["VASP then ran HSE06 on two of the defect's structures and on the perfect cell, with the atoms held. Those are the states that were stable in r²SCAN or might become so, and the hybrid hasn't tested any other charge. The valence-band top is the perfect cell's highest level, moved by r²SCAN's step from its k-point to the true top, and the gap of 1.6 eV is HSE06's by our DFT code. These values leave out spin–orbit coupling, which narrows the ground state's gap by 0.26 eV.", "As the Fermi level rises through the gap, the defect's charge goes from 0 to −1. (0/−1) is shallow: no deeper state of its hole was found, and a hydrogen-like model with a calculated band mass of 0.63 free-electron masses binds it by roughly 0.078 eV. No positive state was found to be stable in the gap.", "Counting from the valence-band top, the study from r²SCAN+rVV10's energies, in the same gap, has (0/−1) shallow, about 0.078 eV from the valence-band top by a hydrogen-like model.", "At a charge of −1, it has 4 Te at 2.75 Å, where Zn had 4 Te at 2.68 Å.", "In HSE06 some of the charge is in a band at a charge of 0, so that state is left out.", "These further numbers aren't settled. A state at a charge of 0 isn't counted, since some of the charge is in a band. If it is counted, then by HSE06's own states, at 0 and −1, (0/−1) lies 0.10 eV above the valence-band top. The energy of so spread a hole depends on the cell. At its one k-point, the perfect crystal's highest filled level lies 0.11 eV below the valence-band top, and the hole gains up to 0.06 eV by exchange with itself.", "The remaining notes are on the crystal's structure and ground state.", "The ground state's band edges weren't searched for again with spin–orbit coupling, so its gap with that may be too wide."]}, "run_times": {"this_property": ["Our DFT code, r²SCAN single point, 2 runs (16 atoms): 9 s (16 k-points) and 15 s (4×4×4 k-mesh) on 4 vCPUs (AMD EPYC).", "Our DFT code, r²SCAN single point with band energies, 3 runs (16 atoms): from 8 s (16 k-points, bands at 2 k-points) to 26 s (16 k-points, bands at 22 k-points) on 4 vCPUs (AMD EPYC), summing to 53 s.", "Our DFT code, HSE06 single point (16 atoms, 3×3×3 k-mesh): 67 s on 16 vCPUs (AMD EPYC).", "Our DFT code, r²SCAN DFPT Γ-point phonons, permittivity and Born charges with their ground state (16 atoms, 4×4×4 k-mesh, 4×4×4 k-mesh for the density and further k-points of its own for the field's response): 3.0 min on 16 vCPUs (AMD EPYC).", "pydefect, finite-size charge corrections, 7 runs: 2 to 3 s each on 4 vCPUs, summing to 16 s.", "Its runs, timed or not, include those on the perfect crystal, and the semilocal search for the defect's structures."]}}